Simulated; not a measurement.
{"material": "TaN", "structure_type": "WC type", "space_group": "P-6m2 (187)", "method": "Plane-wave PAW DFT, on a perfect, fully ordered crystal. r²SCAN, PBEsol and RPBE each relaxed it at 0 K within its space group, and searched its primitive cell for a lower electronic or magnetic state. Each keeps its own lattice. The main method is r²SCAN, whose lattice and moments any further method takes, with no such search. Spin–orbit coupling is left out unless it's named. Each film or square line is a flawless single crystal at 295 K, with the bulk's bands, and with walls that are assumed to scatter every electron diffusely. Grain boundaries, liners, surface states and confinement are left out, so the narrowest widths only show that model's limit. It's solved in the relaxation-time approximation, in which each state takes the transport time of the nearest patch of the Fermi surface in the bulk's full Boltzmann solution for scattering by phonons. A mean is over 192 evenly spread orientations, as for long grains in series.", "lab_check": "This model passed its lab check on elemental metals' films. With diffuse faces the main method differed from 16 measured rises in resistivity of thin single-crystal films, of 6 elemental metals and nearly all from one laboratory, by 39% on average (12 too low), where our limit for passing is 50%, and gave about half of the one magnet's. It differed from 12 less certain values by a factor of 1.5 on average. An earlier study of this model missed a stricter limit on more films. Lines are unchecked. No compound has a firm check.", "conventional_cell_by_method": {"r²SCAN": {"a_A": 2.9365, "c_A": 2.8847}, "PBEsol": {"a_A": 2.9241, "c_A": 2.8708}, "RPBE": {"a_A": 2.9643, "c_A": 2.9129}}, "primitive_cell_in_r²SCAN": {"vectors_A": [[2.9365, 0.0, 0.0], [-1.4683, 2.5431, 0.0], [0.0, 0.0, 2.8847]], "fractional_sites": [["Ta", 0.0, 0.0, 0.0], ["N", 0.6667, 0.3333, 0.5]]}, "largest_difference_from_a_fuller_solution_on_the_Cartesian_axes_at_5_to_20_nm_percent": {"r²SCAN": 1.9, "PBEsol": 1.8, "RPBE": 1.7, "r²SCAN with spin–orbit coupling": 2.0}, "widths_nm": [2, 3, 4, 5, 7, 10, 15, 20, 30, 50], "mean_resistivity_uohm_cm": {"r²SCAN": {"bulk": 33.7, "film": [467.0, 346.0, 281.0, 241.0, 192.0, 152.0, 119.0, 101.0, 81.8, 64.7], "line": [1320.0, 901.0, 691.0, 565.0, 420.0, 309.0, 222.0, 178.0, 133.0, 95.4]}, "PBEsol": {"bulk": 26.8, "film": [341.0, 253.0, 206.0, 176.0, 140.0, 112.0, 87.5, 74.5, 60.5, 48.2], "line": [954.0, 652.0, 501.0, 409.0, 304.0, 224.0, 161.0, 129.0, 96.6, 69.7]}, "RPBE": {"bulk": 33.7, "film": [400.0, 297.0, 243.0, 208.0, 166.0, 133.0, 105.0, 89.4, 73.0, 58.6], "line": [1100.0, 753.0, 579.0, 474.0, 353.0, 261.0, 189.0, 152.0, 114.0, 83.2]}, "r²SCAN with spin–orbit coupling": {"bulk": 38.8, "film": [1110.0, 812.0, 655.0, 557.0, 437.0, 341.0, 260.0, 215.0, 167.0, 124.0], "line": [3420.0, 2350.0, 1810.0, 1480.0, 1100.0, 809.0, 576.0, 455.0, 330.0, 223.0]}}, "least_and_most_of_the_orientations_tried_in_r²SCAN_uohm_cm": {"film": {"5 nm": [152.0, 360.0], "10 nm": [99.7, 226.0], "20 nm": [68.4, 149.0]}, "line": {"5 nm": [377.0, 868.0], "10 nm": [211.0, 471.0], "20 nm": [124.0, 268.0]}}, "by_top_face_in_r²SCAN_uohm_cm": {"(0001), with the current along [11-20]": {"film": {"5 nm": 152.0, "10 nm": 99.7, "20 nm": 68.4}, "line": {"5 nm": 377.0, "10 nm": 211.0, "20 nm": 124.0}}, "(0001), with the current at right angles to [11-20]": {"film": {"5 nm": 152.0, "10 nm": 99.7, "20 nm": 68.4}, "line": {"5 nm": 379.0, "10 nm": 212.0, "20 nm": 124.0}}, "(10-10), with the current along [0001]": {"film": {"5 nm": 360.0, "10 nm": 226.0, "20 nm": 149.0}, "line": {"5 nm": 867.0, "10 nm": 471.0, "20 nm": 268.0}}, "(10-10), with the current at right angles to [0001]": {"film": {"5 nm": 190.0, "10 nm": 120.0, "20 nm": 79.9}, "line": {"5 nm": 377.0, "10 nm": 211.0, "20 nm": 124.0}}, "(11-20), with the current along [0001]": {"film": {"5 nm": 359.0, "10 nm": 225.0, "20 nm": 148.0}, "line": {"5 nm": 868.0, "10 nm": 471.0, "20 nm": 268.0}}, "(11-20), with the current at right angles to [0001]": {"film": {"5 nm": 190.0, "10 nm": 120.0, "20 nm": 79.8}, "line": {"5 nm": 379.0, "10 nm": 212.0, "20 nm": 124.0}}, "(10-11), with the current along [-12-10]": {"film": {"5 nm": 173.0, "10 nm": 111.0, "20 nm": 74.7}, "line": {"5 nm": 378.0, "10 nm": 211.0, "20 nm": 124.0}}, "(10-11), with the current at right angles to [-12-10]": {"film": {"5 nm": 300.0, "10 nm": 188.0, "20 nm": 123.0}, "line": {"5 nm": 710.0, "10 nm": 385.0, "20 nm": 219.0}}}, "mean_resistivity_of_a_10_nm_line": {"range_across_methods_as_percent_of_their_mean": 150.0, "over_copper's_in_the_same_functional": {"r²SCAN": 38.1, "PBEsol": 27.9, "RPBE": 30.1, "r²SCAN with spin–orbit coupling": 99.6}}, "mean_resistivity_of_a_5_nm_line": {"range_across_methods_as_percent_of_their_mean": 150.0, "over_copper's_in_the_same_functional": {"r²SCAN": 38.9, "PBEsol": 28.5, "RPBE": 30.7, "r²SCAN with spin–orbit coupling": 102.0}}, "run_times": ["r²SCAN relaxation of the crystal, with a search for lower electronic states, in the DFT code (2 atoms): 39 s on 16 vCPUs (AMD EPYC).", "PBEsol relaxation of the crystal, with a search for lower electronic states, in the DFT code (2 atoms): 18 s on 32 vCPUs (AMD EPYC).", "RPBE relaxation of the crystal, with a search for lower electronic states, in the DFT code (2 atoms): 29 s on 32 vCPUs (AMD EPYC).", "r²SCAN phonons and phonon-limited resistivity, in the DFT code (2 atoms): 1,138 s on 32 vCPUs (AMD EPYC).", "PBEsol phonons and phonon-limited resistivity, in the DFT code (2 atoms): 745 s on 32 vCPUs (AMD EPYC).", "RPBE phonons and phonon-limited resistivity, in the DFT code (2 atoms): 808 s on 32 vCPUs (AMD EPYC).", "r²SCAN with spin–orbit coupling phonons and phonon-limited resistivity, in the DFT code, in which at least one calculation stopped for want of memory: 6,663 s on 32 vCPUs (AMD EPYC).", "r²SCAN with spin–orbit coupling phonons and phonon-limited resistivity, in the DFT code (2 atoms): 304 s on one H200."]}